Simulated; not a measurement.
{"formula": "Yb3Pt2Ga9", "space_group": "Immm", "property": "Bader charges", "method": {"name": "r²SCAN, with Bader's analysis of the density", "program": "our DFT code", "known_error": "In our tests on over 100 crystals, our DFT code's and VASP's mean charges of an element differed by 0.01 e in the median, and by about 0.3 e at most, in perchlorates, where our DFT code's match a calculation with all the electrons."}, "notes": ["Sites are numbered by element in the order of the structure's list, and are given only where an element's atoms differ by 0.05 e or more.", "A Bader charge is not an oxidation state: in a salt it's usually smaller, and in an alloy it also counts how the atoms share the space.", "Our own script averages the atoms' charges, and gives any maximum of the density on a bond between two like atoms of a non-metal or metalloid to those atoms.", "Electrons between the atoms, as in an electride, count as an atom's unless the density has a maximum there.", "The values leave out spin–orbit coupling.", "The remaining notes are on the crystal's structure and ground state.", "r²SCAN binds trivalent Yb too weakly, by about 0.6 eV for each Yb atom beyond its usual error, and divalent YbCl₂ by 0.4, in our tests against measurement. It also puts Yb's filled 4f levels too high, which narrows the gap of a compound of divalent Yb or closes it."], "caution": "The crystal's structure or ground state is in some doubt; see the notes after the results.", "structure": {"cell": {"a": 4.21, "b": 9.651, "c": 12.334}, "sites": [["Yb", "2a", 0, 0, 0], ["Yb", "4i", 0, 0, 0.3023], ["Pt", "4h", 0, 0.1902, 0.5], ["Ga", "2d", 0.5, 0, 0.5], ["Ga", "8l", 0, 0.2812, 0.1365], ["Ga", "8l", 0, 0.3688, 0.3419]], "relaxed_in": "r²SCAN", "starting_structure": "a calculated one from the Materials Project"}, "values": {"mean_charges_e": {"Yb": 1.38, "Pt": -1.27, "Ga": -0.18}, "charges_of_unlike_sites_e": {"Ga1": 0.19, "Ga2": -0.12, "Ga3": -0.33}, "mean_basin_volumes_Å3": {"Yb": 15.8, "Pt": 22.9, "Ga": 17.5}}, "ground_state": {"method": "r²SCAN", "program": "our DFT code", "energy_above_hull_meV_per_atom": 27, "magnetic_order": "none"}, "notes_on_the_results": {"notes": ["The remaining notes are on the crystal's structure and ground state.", "Spin–orbit coupling takes the ground state's density of states at the Fermi level from 0.50 to 1.31 per eV per atom. So large a change may come from a sharp peak, and is then unreliable."]}, "run_times": {"this_property": ["Our DFT code, r²SCAN single point with Bader charges (14 atoms, 375 k-points): 40 s on 16 vCPUs (AMD EPYC)."]}}